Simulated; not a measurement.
{"series": "Scattering at W(110), with adsorbed oxygen", "what_changes": "its amount", "about": "These values are gathered from the members' own records, and the series may have further members that aren't given here. A pair of members is compared in the methods that have both. The methods disagree on it if two put it in opposite orders, each by more than any stated margin, and it's otherwise too close to tell if one is within that margin. Signs are counted likewise. A percentage is null where the mean size is within the margin. Agreement between methods doesn't show that they're right.", "quantities": [{"quantity": "drift_lost", "methods_and_checks": ["Plane-wave PAW DFT in the DFT code gave the probabilities with which the face reflects each Bloch state at the Fermi level of a half-infinite crystal into each other one. Boltzmann's equation then gave what that costs a current along the face, with the crystal's own band velocities and one mean free path for all states. Nothing is fitted. Structures were relaxed in r²SCAN (with rVV10 under a sheet), in cells about 1 nm wide, but for steps and ordered layers. A learned potential first relaxed any defects and roughness, and annealed or melted any cover that was laid at random, which may have ordered. All methods share those structures. Faces and their endings were chosen by their geometry, and not by their energies. drift_lost is 0 for a face that keeps every electron's velocity along it, and 1 for a diffuse one, and it passes 1 where electrons are turned back. One minus it is the specularity that gives a thick film the same resistivity under Fuchs' boundary condition on this crystal's own Fermi surface. That isn't the one that the free-electron formula would fit, nor the share that keeps its wavevector. The added resistivity times the thickness is for one such face on a film that is much thicker than the mean free path, and doesn't depend on that path. Both are means over the current's directions in the face, unless one is named. A point defect's cross-section is the rise in drift_lost over the flat bare face's, times the area for each defect. The atoms are frozen. Left out are roughness on scales beyond the cell, any conduction by surface states or by a covering layer itself, collisions while an electron lingers at the face, and a thin film's own quantised bands. This method missed its lab check. The main method differed from 14 measured rises in resistivity of thin single-crystal films, of 6 elemental metals, by a factor of 1.8 on average (all too low), with a guessed roughness or cover and the other face diffuse. In the one magnet it was over fourfold too low. It differed from 12 measured effects of covering or roughening a face by a factor of 2.0 on average, and on differences between one metal's covers did hardly better than predicting none. Nearly all of those measurements are from one laboratory. No compound has a firm check. Earlier calculations of scattering at faces missed too. For adsorbates in eight small cells, a cutoff of 570 eV, a thicker slab and a denser self-consistent mesh each moved drift_lost by at most 1.5%, four times the summed k-points by at most 3% (but one bare face's by 7%), and a deeper and finer relaxation by at most 6%. Cells 1.5 times as wide moved it by at most 3% for four rough faces and by +13% for an oxidised one, and raised four lone adsorbates' cross-sections by 0 to 23%. A smearing of 0.2 eV can itself change a face's reflections. Quantum wave packets, in tight-binding models fitted to DFT, were run on wide unrelaxed films 4 to 10 nm thick, with a lifetime of 15 fs. Their rise over the bulk's resistivity was the following multiple of this model's for the same finite film: 1.07 to 1.4 for rough Cu(111) and Cu(100), 1.4 to 1.6 for rough Rh(111), 1.6 to 2.4 for rough Mo(100), 0.8 to 0.9 for flat Cu(111), 1.2 to 1.3 for flat Rh(111), and 1.6 to 1.9 for flat Mo(100). On flat Cu(100) they gave a rise of 2 to 4%, where this model gives under 0.5%."], "members": [{"member": "flat and bare", "r²SCAN": 0.041, "PBEsol": 0.06, "LAK": 0.028, "PBEsol+SOC": 0.067}, {"member": "one adsorbed O in the cell", "note": "It has one in each 114 Å².", "r²SCAN": 0.231, "PBEsol": 0.254, "LAK": 0.235, "PBEsol+SOC": 0.278}, {"member": "about 4 O atoms on each nm², laid at random and annealed", "r²SCAN": 0.563, "PBEsol": 0.592, "LAK": 0.548, "PBEsol+SOC": 0.613}, {"member": "about 8 O atoms on each nm², laid at random and annealed", "r²SCAN": 0.568, "PBEsol": 0.61, "LAK": 0.55, "PBEsol+SOC": 0.624}, {"member": "about 16 O atoms on each nm², laid at random and annealed", "note": "Its two samples' drift_lost differs by 0.11.", "r²SCAN": 0.506, "PBEsol": 0.525, "LAK": 0.528, "PBEsol+SOC": 0.53}], "agreement": {"margin": 0.02, "all methods": {"on_each_member's_sign": {"agree": 5, "disagree": 0}, "on_each_pair's_order": {"agree": 8, "disagree": 0, "too_close_to_tell": 2}}, "PBEsol against r²SCAN": {"on_each_member's_sign": {"agree": 5, "disagree": 0}, "on_each_pair's_order": {"agree": 9, "disagree": 0, "too_close_to_tell": 1}, "mean_difference": 0.0264, "mean_absolute_difference_as_percent_of_the_mean_size": 6.9, "mean_absolute_difference_in_changes_between_members_as_percent_of_their_mean_size": 4.0}, "LAK against r²SCAN": {"on_each_member's_sign": {"agree": 5, "disagree": 0}, "on_each_pair's_order": {"agree": 8, "disagree": 0, "too_close_to_tell": 2}, "mean_difference": -0.004, "mean_absolute_difference_as_percent_of_the_mean_size": 3.8, "mean_absolute_difference_in_changes_between_members_as_percent_of_their_mean_size": 7.1}, "PBEsol+SOC against r²SCAN": {"on_each_member's_sign": {"agree": 5, "disagree": 0}, "on_each_pair's_order": {"agree": 9, "disagree": 0, "too_close_to_tell": 1}, "mean_difference": 0.0406, "mean_absolute_difference_as_percent_of_the_mean_size": 10.6, "mean_absolute_difference_in_changes_between_members_as_percent_of_their_mean_size": 6.3}}}]}